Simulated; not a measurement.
{"formula": "Co2SiO4", "space_group": "Pnma", "property": "barrier to an ion's migration", "of": {"ion": "Co", "charge": 2, "mechanism": "vacancy", "path": "the easiest that leads in all three directions"}, "method": {"name": "r²SCAN+U (U = 2.3 eV on Co) in a supercell, on paths from nudged elastic bands in the learned potential PET-OMat", "program": "The DFT code, with UPET 0.3.1 and ASE 3.30 for the paths", "known_error": "For doubly charged ions in magnets we have compared only two barriers with measurements, and r²SCAN+U was within the measured range for Co in CoO, and 0.4 eV above it for Ni in NiO, where half of that came from a saddle that ended in a higher electronic state."}, "notes": ["The barrier is the least energy, above the lowest form of one isolated vacancy, at which the hops that were found join into one network in three directions. The energy to make the vacancy, its binding to other defects, and zero-point motion are left out.", "The potential's own figures and the size corrections come from structures that the learned potential PET-OMat relaxed and DFT didn't. The potential was trained on PBE, and has no notion of charge.", "Each energy has its own size correction, for the strain between the defect and its periodic copies, which the potential finds in a cell of 224 atoms. By a sum over point charges, the charge's interaction with its copies makes the barrier too high by about 0.9 eV divided by the static permittivity, which wasn't calculated.", "An element's sites are numbered in the order in which the structure lists them.", "The search follows a limited number of forms and hops, and can miss a lower path.", "Fixed settings of the search for hops, unless a run says otherwise: BFGS relaxes the defect's forms to 0.015 eV/Å or for 150 steps, whichever comes first. Each hop is first relaxed halfway along, in up to 5 of the roomiest ways past the atoms in between. Only hops that may bear on a barrier, and a few more, get a band, by one of those ways. Another way gets one only if its middle lies below that band's top, so a lower way can be missed. A band starts with 5 to 9 images between its ends, and has springs of 1 eV/Å² and the improved tangent. FIRE moves it to 0.3 eV/Å or for 25 steps, and then, with its top image climbing and looser limits for the others, to 0.04 eV/Å or for 80 steps. A band that passes a resting place is split there. A top image that hasn't settled is then moved on its own, by BFGS. A hop is given up if its ends relax to other places, if over 0.12 eV/Å is left on its top image, or if an atom jumps over 2.2 Å between images. In a larger cell BFGS relaxes each form and saddle to 0.01 eV/Å or for 110 steps, with a saddle kept from moving along its unstable mode, or along its band if none is found. It counts as lost there if its fastest atom's distance to one of its 4 nearest neighbours changes by over 0.3 Å. Any band still running 120 minutes into the search is stopped, and so is any relaxation at 180 minutes.", "Fixed settings of the denser bands in PET-OMat: up to 12 hops that still have no saddle, and may decide the easiest path or the barrier that was asked for, get such bands from two starts, and keep the lower. Those have 7 to 35 images between their ends, whatever number the run has set, and springs of 5 eV/Å². FIRE moves them whole for up to 250 steps, and only then do their top images climb, by BFGS. They are given up 220 minutes into the search, and in this potential the search's other two limits on time are 180 minutes longer than usual.", "Fixed settings of DFT's correction of a hop: it takes up to 10 quasi-Newton steps, which start from the potential's force constants and move no atom over 0.2 Å. They end once the next is predicted to change the energy by under 0.02 eV, or 0.06 after the last that is allowed, and that change is added. A saddle whose first forces reach 0.15 eV/Å (rms) is also tested by a step off it, if any step is left.", "The remaining notes are on the crystal's structure and ground state.", "In our tests on oxides, the gap in r²SCAN with a U missed measured ones by 0.5 eV on average, and was about as often too wide as too narrow.", "r²SCAN+U can choose the wrong magnetic order, or give one to a crystal that really has none."], "caution": "Some of these results are doubtful; see the notes after them.", "structure": {"cell": {"a": 10.265, "b": 6.027, "c": 4.799}, "sites": [["Co", "4a", 0, 0, 0], ["Co", "4c", 0.2207, 0.25, 0.4899], ["Si", "4c", 0.4039, 0.25, 0.9274], ["O", "4c", 0.0507, 0.25, 0.716], ["O", "4c", 0.408, 0.25, 0.2652], ["O", "8d", 0.165, 0.5343, 0.2806]], "relaxed_in": "r²SCAN+U (U = 2.3 eV on Co)", "starting_structure": "a measured one from the Crystallography Open Database"}, "values": {"barrier_in_all_three_directions_eV": 1.27, "hops_calculated_in_DFT": [{"between": "Co1 and Co2", "length_Å": 3.24, "direction": "along ⟨110⟩", "saddle_above_the_lowest_form_eV": 1.11}, {"between": "Co1 and Co2", "length_Å": 3.66, "saddle_above_the_lowest_form_eV": 1.27}, {"between": "Co1 and Co2", "length_Å": 3.6, "saddle_above_the_lowest_form_eV": 1.58}], "neighbours_of_the_moving_ion": {"at_the_limiting_saddle": "3 O at 1.84 to 2.00 Å, 1 more O at 2.29 Å and 2 Si at 2.63 to 2.94 Å", "nearest_other_atom_there": "O at 2.64 Å", "nearest_O_there_had_they_not_moved": "1.63 to 2.01 Å", "nearest_O_when_it_is_on_its_lattice_site": "6 at 2.05 to 2.24 Å"}, "size_correction_in_the_barrier_eV": -0.11, "by_the_learned_potential_alone": {"barrier_in_all_three_directions_eV": 1.45, "energies_along_the_limiting_hop_without_size_correction_eV": [0.01, 0.47, 1.14, 1.39, 1.56, 1.33, 1.47, 1.25, 0.93, 0.86], "limiting_hop_bows_by_Å": 0.7}}, "ground_state": {"method": "r²SCAN+U", "program": "dft", "energy_above_hull_meV_per_atom": 0, "magnetic_order": "antiferromagnetic"}, "notes_on_the_results": {"notes": ["Those differ slightly, which adds to the error of any difference between the runs, and can by itself fail a check.", "The supercell has 56 atoms and repeats every 7.7 Å, with the crystal's lattice held. The vacancy is made by removing Co²⁺, against a uniform background charge, so no polaron goes with it.", "As the potential relaxes it, without DFT, the vacancy is lowest at Co1. It is 0.91 eV higher at Co2.", "In the potential, and before any correction for the cell's size, the limiting hop has a resting place on the way, 0.24 eV below the saddle.", "The supercell's net moment is 3.0 μB with the vacancy at rest, and 3.0 at the saddle, where the moving Co has 2.4. Each was started from one pattern of spins, and other states of the spins or orbitals, which weren't searched, could shift the barrier. Hops that differ only in the spins of their two sites count as one, so another of them may be lower.", "On the potential's vacancy and saddle, r²SCAN+U found forces of 0.31 eV/Å (rms). Relaxing them in r²SCAN+U moved atoms by up to 0.11 Å. That took 1 step for the vacancy and 6 steps for the saddle.", "Of 7 candidate hops, the potential has a finished band for 4. With no correction for the cell's size, it has the limiting hop's top at 1.56 eV. The lowest hop that this calculation left to the potential is one from Co1 to Co1, of 3.01 Å along b, with its top at 0.67 eV. Those with no finished band include one from Co2 to Co2, of 3.90 Å, whose roughly relaxed middle lies at 2.83 eV.", "The limiting hop has another hump, at 1.47 eV in the potential, which DFT didn't calculate, so the barrier may be higher.", "The easiest path, which crosses the crystal along b, takes 0.72 eV, by a calculation that rests partly on structures which only the potential relaxed.", "For such a defect a potential can be much farther from DFT than for a simple ion in a salt. To the potential this lattice is squeezed, with a mean pressure of 3.1 GPa, which can shift its own values. PET-OMat learned the oxides and fluorides of Co with a Hubbard U. PET-OMat takes no spins as input, and learned mostly from parallel ones.", "In the supercell the potential has 0.67 eV for the saddle that limits its own easiest path, and on the same structures, with no atom moved, a second potential, MACE-MPA-0, has 0.55 eV."]}, "run_times": {"this_property": ["The learned potential PET-OMat, relaxations and nudged elastic bands for a vacancy's hops, then single points of the smaller cell in MACE-MPA-0 (55 atoms, at least 4 paths, minima and saddles relaxed again with 223 atoms): 4.8 min on 16 vCPUs (AMD EPYC).", "The learned potential PET-OMat, finite-difference Hessian to precondition DFT's steps, 4 runs (55 atoms): 30 to 35 s each on 4 vCPUs (AMD EPYC), summing to 2.2 min.", "r²SCAN+U single point, 22 runs (55 atoms, 1 k-point, spin-polarised, charged cell): 47 s to 3.6 min each on 4 vCPUs (AMD EPYC), summing to 32 min.", "r²SCAN+U single point (55 atoms, 1 k-point, spin-polarised, charged cell): 9.6 min on 4 vCPUs (AMD EPYC).", "Together these used 4.2 vCPU-hours."]}}